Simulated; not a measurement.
{"formula": "Ta2FePtSn2", "space_group": "I-42d", "property": "self-trapping of a carrier as a small polaron", "of": {"carrier": "electron"}, "method": {"name": "r²SCAN supercell at one k-point, searched from several distortions in PBEsol, with the carrier's self-interaction avoided by taking its energy from an orbital of the distorted, neutral cell and its forces from a run with a twentieth of it", "program": "VASP 6.6.1, with our DFT code for the permittivities", "known_error": "In 34 cases in oxides and halides, of which only three were free holes, it agreed with measurement on whether a carrier traps itself."}, "notes": ["The values leave out spin–orbit coupling.", "The remaining notes are on the crystal's structure and ground state.", "r²SCAN puts the magnetic metals Cr, Fe and Co too low in energy beside many of their compounds, so one that has been made can seem unstable, most of all where that element is among its competing phases.", "In an intermetallic compound, boride, carbide or silicide of a transition metal, the gap in r²SCAN can be too wide as well as too narrow."], "caution": "The crystal's structure or ground state is in some doubt; see the notes after the results.", "values": {"trapping_energy_eV": 0.0}, "structure": {"cell": {"a": 6.107, "c": 12.094}, "sites": [["Ta", "8d", 0.2348, 0.25, 0.125], ["Fe", "4a", 0, 0, 0], ["Pt", "4b", 0, 0, 0.5], ["Sn", "8d", 0.7638, 0.25, 0.125]], "relaxed_in": "r²SCAN", "starting_structure": "a calculated one from the Open Quantum Materials Database"}, "ground_state": {"method": "r²SCAN", "program": "our DFT code", "energy_above_hull_meV_per_atom": 9, "magnetic_order": "none"}, "notes_on_the_results": {"notes": ["The supercell has 60 atoms, and its images lie 11.4 Å apart. In that cell, at one mean-value k-point, away from Γ, VASP relaxed three starting distortions with PBEsol, in which none bound the electron, and then the likeliest of them with r²SCAN. In r²SCAN, at that k-point, the undistorted cell's lowest empty orbital is 84% on Ta, 6% on Sn and 6% on Pt, counting only what lies within spheres about the atoms, which would miss much of it if it is s-like.", "No self-trapped electron was found. From the likeliest starting structure it spread too far to count as localised in both functionals, even when the forces that it exerts on the atoms were artificially increased. So the trapping energy is given as 0. A large polaron, wider than the cell, isn't ruled out.", "A starting distortion around a single atom was calculated for Ta, Fe and Pt, and for no other element. The ions of Fe are kept low-spin, and the method hasn't been tested on them.", "The remaining notes are on the crystal's structure and ground state.", "The crystal lies 9 meV per atom above another structure of this formula, one from our own calculations in space group R3m."]}, "run_times": {"this_property": ["Our DFT code, r²SCAN single point (12 atoms, 75 k-points): 12 s on 4 vCPUs (AMD EPYC).", "Our DFT code, r²SCAN DFPT Γ-point phonons, permittivity and Born charges with their ground state (12 atoms, 5×5×5 k-mesh, further k-points of its own for the field's response): 99 s on 16 vCPUs (AMD EPYC)."]}}